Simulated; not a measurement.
{"formula": "C6H5N2O6Rb", "space_group": "P2_1/c", "property": "effective masses", "method": {"name": "r²SCAN+rVV10 without spin–orbit coupling or phonons, as the bare bands' conductivity masses, averaged over each edge's carriers at 300 K", "program": "The DFT code and BoltzTraP2 26.3.1"}, "notes": ["A carrier's mass is the harmonic mean over directions.", "The distance to the next band is the least at one k-point, among the states within 0.1 eV of the edge.", "A density-of-states mass gives the effective density of states at 300 K, and can lie under the conductivity mass where a band isn't parabolic.", "Values are capped at 50 mₑ. A heavier mass is only rough, and the interpolation's noise can make it far too light.", "Coordinates of k are in the reciprocal axes of the conventional cell.", "The remaining notes are on the crystal's structure and ground state.", "The gap in r²SCAN+rVV10 is typically 20 to 30% too narrow, by our tests."], "caution": "Some of these results are doubtful; see the notes after them.", "structure": {"cell": {"a": 5.656, "b": 20.705, "c": 7.235, "beta": 91.57}, "sites": [["Rb", "4e", 0.186, 0.0081, 0.2339], ["C", "4e", 0.0143, 0.1445, 0.5339], ["C", "4e", 0.1018, 0.2395, 0.0734], ["C", "4e", 0.1169, 0.7238, 0.5133], ["C", "4e", 0.1641, 0.1972, 0.5941], ["C", "4e", 0.2078, 0.6644, 0.0543], ["C", "4e", 0.2686, 0.7284, 0.0793], ["O", "4e", 0.0636, 0.6157, 0.4589], ["O", "4e", 0.0776, 0.0867, 0.5542], ["O", "4e", 0.3297, 0.0389, 0.8554], ["O", "4e", 0.3599, 0.6452, 0.6362], ["O", "4e", 0.3764, 0.5633, 0.0501], ["O", "4e", 0.4794, 0.1334, 0.2562], ["N", "4e", 0.1834, 0.6583, 0.5366], ["N", "4e", 0.377, 0.6174, 0.1196], ["H", "4e", 0.2172, 0.201, 0.1221], ["H", "4e", 0.2669, 0.0571, 0.7391], ["H", "4e", 0.3314, 0.184, 0.6605], ["H", "4e", 0.4259, 0.0738, 0.9052], ["H", "4e", 0.4362, 0.7409, 0.1451]], "relaxed_in": "r²SCAN+rVV10", "starting_structure": "a measured one from the Crystallography Open Database"}, "values": {"electron_mass_mₑ": 13, "electron_masses_by_direction_mₑ": {"along b": 8.8, "at 25° from [10−1]": 13, "at 11° from [101]": 24}, "electron_density_of_states_mass_mₑ": 9.9, "effective_density_of_conduction_states_at_300_K_per_cm3": 7.8e+20, "conduction_bottom_at": "zone-boundary point k = (0.5, 0, 0)", "distance_to_the_next_conduction_band_eV": 0.0, "hole_mass_mₑ": 27, "hole_masses_by_direction_mₑ": {"at 2° from c": 14, "along b": 48, "at 2° from the normal to the bc plane": "over 50"}, "hole_density_of_states_mass_mₑ": 20, "effective_density_of_valence_states_at_300_K_per_cm3": 2.2e+21, "valence_top_at": "near k = (0, 0, 0.33)", "distance_to_the_next_valence_band_eV": 0.0}, "ground_state": {"method": "r²SCAN+rVV10", "program": "dft", "energy_above_hull_meV_per_atom": 477, "magnetic_order": "none"}, "notes_on_the_results": {"notes": ["Holes, whose edge lies at a point near k = (0, 0, 0.33): 13.6 mₑ at 2° from c, 48.2 along b and 64 at 2° from the normal to the bc plane, with a harmonic mean of 27.3. Their density-of-states mass, with all bands and valleys, is 19.7 mₑ. At the edge's own wavevector, the next band lies 0.02 eV lower. Among the states within 0.1 eV of the edge, that vertical distance falls to zero.", "HSE06 puts the conduction bottom near k = (0.45, 0, −0.22), so the electrons' masses may differ from these.", "HSE06 puts the valence top near k = (0.45, 0, −0.22), so the holes' masses may differ from these.", "The interpolation failed our checks on a uniform k-mesh of 80 points, so these masses are from one of 168, with any finer points near the band edges.", "The remaining notes are on the crystal's structure and ground state.", "Its volume ends 6% smaller than in the measured structure from which it began."], "on_the_method": {"known_error": "We have no test on bands as narrow as its electrons' and holes', whose masses depend strongly on the functional, and whose real carriers often hop as small polarons."}}, "run_times": {"this_property": ["r²SCAN+rVV10 single point with band energies, 12 runs (80 atoms, 12 k-points): from 12 s (bands at 2 k-points) to 2.7 min (bands at 320 k-points) on 16 vCPUs (AMD EPYC), summing to 15 min.", "BoltzTraP2, band interpolation and Boltzmann transport, 2 runs (80 atoms, 16 bands): 6 s (197 irreducible k-points) and 11 s (1,073 irreducible k-points) on 4 vCPUs (AMD EPYC).", "Together these used 4.1 vCPU-hours."]}}